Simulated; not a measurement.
{"formula": "TaS2", "space_group": "R3m", "property": "one free layer's structure and bands, and the energy to peel it off the crystal", "of": {"layer": "kind 1 of 2"}, "method": {"name": "r²SCAN+rVV10", "program": "dft", "known_error": "In our tests its exfoliation energies lay within the wide scatter of measurements for three crystals and 35% under the one measurement for a fourth, and of gapless layers only graphene has been compared, whose work function it put 0.3 eV too low."}, "notes": ["The layer's values leave out spin–orbit coupling.", "The crystal has layers of more than one kind, which stay unlike when they are free, so the energies and the spacing are their means.", "The shortest contact between the crystal's layers is S–S.", "The layer was relaxed with about 14 Å of vacuum between its images, keeping its symmetry, and wasn't tested for distortions or unstable vibrations. Its cell is converged to about 0.3% by its stress, with any steps made between relaxations in fixed cells.", "The space group and the ground state are the bulk crystal's, as are the sizes of the errors in the later notes, though their warnings about the method hold for the layer too."], "caution": "The crystal's structure or ground state is in some doubt; see the notes after the results.", "structure": {"free_layer": {"layer_group_in_its_standard_setting": "p-3m1", "cell": {"a": 3.369, "b": 3.369, "gamma": 120.0}, "columns": ["element", "x", "y", "height_Å"], "atoms": [["Ta", 0.0, 0.0, 0.0], ["S", 0.3333, 0.6667, -1.518], ["S", 0.6667, 0.3333, 1.518]], "relaxed_in": "r²SCAN+rVV10"}, "bulk_crystal": {"cell": {"a": 3.344, "c": 36.008}, "sites": [["Ta", "3a", 0, 0, 0], ["Ta", "3a", 0, 0, 0.166], ["S", "3a", 0, 0, 0.2909], ["S", "3a", 0, 0, 0.4564], ["S", "3a", 0, 0, 0.5423], ["S", "3a", 0, 0, 0.7091]], "relaxed_in": "r²SCAN+rVV10", "starting_structure": "a calculated one from the Materials Project"}}, "values": {"exfoliation_energy_meV_per_Å2": 24.3, "exfoliation_energy_meV_per_atom": 78, "layer_band_gap_eV": 0.0, "layer_states_at_fermi_level_per_eV_per_atom": 0.47, "layer_work_function_eV": 5.16, "layer_magnetic_order": "none", "layer_thickness_between_outermost_nuclei_Å": 3.04, "layer_strain_when_freed_percent": 0.8, "layer_spacing_in_the_crystal_Å": 6.0, "shortest_contact_between_layers_Å": 3.49}, "ground_state": {"method": "r²SCAN+rVV10", "program": "dft", "energy_above_hull_meV_per_atom": 6, "magnetic_order": "ferromagnetic"}, "notes_on_the_results": {"notes": ["The crystal has moments, but this kind of layer has none when it's free.", "The remaining notes are on the crystal's structure and ground state.", "The crystal lies 6 meV per atom above another structure of this formula, a measured one (COD 9007815) in space group P6_3/mmc.", "DFT often gives a metal weak moments that the real one lacks, so this one's may not be real."]}, "run_times": {"this_property": ["r²SCAN+rVV10 single point, 9 runs (6 atoms, 1,734 k-points, spin-polarised): 59 s to 4.5 min each on 16 vCPUs, summing to 21 min.", "r²SCAN+rVV10 single point, 6 runs (3 atoms, 289 k-points, cell with vacuum): from 8 s to 37 s (spin-polarised) on 4 vCPUs, summing to 2.3 min.", "r²SCAN+rVV10 relaxation in a fixed cell, 6 runs (3 atoms, 289 k-points, cell with vacuum): from 8 s (3 steps) to 94 s (spin-polarised, 4 steps) on 4 vCPUs, summing to 4.1 min.", "r²SCAN+rVV10 single point with band energies, 3 runs (3 atoms, 289 k-points, cell with vacuum): from 7 s (bands at 168 k-points) to 25 s (bands at 76 k-points, spin-polarised) on 4 vCPUs (AMD EPYC), summing to 57 s.", "r²SCAN+rVV10 single point with band energies (3 atoms, 289 k-points, bands at 138 k-points, spin-polarised, cell with vacuum): 24 s on 16 vCPUs (AMD EPYC).", "Together these used 6.3 vCPU-hours."]}}